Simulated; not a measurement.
{"formula": "CrFeGaC", "space_group": "P-3m1", "property": "relaxed structure and formation energy", "method": {"name": "r²SCAN", "program": "dft", "known_error": "On magnetic metals in our tests, it missed measured formation enthalpies by 0.08 eV per atom and volumes by 2% on average. Its competing phases and elements may have used any of our builds. Put on one zero, their energies agreed within 0.13 meV per atom in nine of ten, but about one magnetic run in fifty ended in another state."}, "notes": ["A learned potential took the relaxation's first steps, and DFT finished it. No distortion of lower symmetry was looked for, except any that an order of spins or orbitals brings, so the crystal may be unstable against one.", "The hull is built from a list of measured and predicted phases of these elements, in the same method. Most of those were relaxed by a learned potential and then loosely by DFT, which in a few left the potential's cell as it was.", "In our tests the cohesive energies of 22 transition metals missed by 0.4 eV per atom on average, and a compound carries its elements' errors in proportion.", "The states at the Fermi level are averaged over about 0.1 eV.", "A label such as C1 counts that element's sites, in the structure's order.", "Our list of phases has no other structure of this formula, so none was compared.", "r²SCAN puts the magnetic metals Cr, Fe and Co too low in energy beside many of their compounds, so one that has been made can seem unstable, most of all where that element is among its competing phases. In our tests, the formation energies of CoSb, Co₂P, Zr₂Co, HfCo₂, FeGe, FeSi and Cr₃Si lay about 0.1 to 0.2 eV per atom above measured ones, but those of Pt's alloys with Cr or Fe (CrPt₃, FePt, FePt₃ and Fe₃Pt) lay about as far below.", "r²SCAN can give a metal moments that are too large, or that the real one lacks, and can choose the wrong order."], "caution": "Some of these results are doubtful; see the notes after them.", "structure": {"cell": {"a": 2.916, "c": 12.338}, "sites": [["Cr", "2d", "1/3", "2/3", 0.0857], ["Fe", "2d", "1/3", "2/3", 0.4206], ["Ga", "2d", "1/3", "2/3", 0.7412], ["C", "1a", 0, 0, 0], ["C", "1b", 0, 0, 0.5]], "relaxed_in": "r²SCAN", "before_relaxation": {"source": "a calculated one from the Open Quantum Materials Database", "space_group": "P-3m1", "cell": {"a": 2.874, "c": 12.267}, "sites": [["Cr", "2d", "1/3", "2/3", 0.0861], ["Fe", "2d", "1/3", "2/3", 0.4199], ["Ga", "2d", "1/3", "2/3", 0.7461], ["C", "1a", 0, 0, 0], ["C", "1b", 0, 0, 0.5]]}}, "values": {"formation_energy_eV_per_atom": 0.018, "energy_above_hull_meV_per_atom": 117, "cohesive_energy_eV_per_atom": 4.63, "band_gap_eV": 0.0, "states_at_fermi_level_per_eV_per_atom": 0.14, "unenhanced_sommerfeld_coefficient_mJ_per_K2_per_mol_of_atoms": 0.34, "density_g_per_cm3": 6.93, "volume_Å3_per_atom": 11.35, "magnetic_order": "antiferromagnetic", "kind_of_order_is_decided_in_this_method": true, "net_moment_μB_per_formula_unit": 0.0, "dimensions_of_bonding": 3, "is_polar": false, "nearest_neighbours_Å": {"Fe–C": 1.95, "Cr–C": 1.99, "Fe–Ga": 2.61}, "neighbours": {"Cr": "3 C at 1.99 Å, 9 Cr (3 at 2.70 and 6 at 2.92 Å) and 3 Ga at 2.72 Å", "Fe": "3 C at 1.95 Å, 9 Fe (3 at 2.58 and 6 at 2.92 Å) and 3 Ga at 2.61 Å", "Ga": "3 Fe at 2.61 Å, 3 Cr at 2.72 Å and 6 Ga at 2.92 Å [anticuboctahedron]", "C1": "6 Cr at 1.99 Å [CCr₆ octahedron, angles 86 to 94°]", "C2": "6 Fe at 1.95 Å [CFe₆ octahedron, angles 83 to 97°]"}, "lowest_mixture_of_other_formulas": [{"formula": "Cr2GaC", "space_group": "P6_3/mmc", "share_of_atoms": 0.5, "formation_energy_eV_per_atom": -0.105, "structure_is_from": "the Materials Project"}, {"formula": "Fe3Ga", "space_group": "Pm-3m", "share_of_atoms": 0.278, "formation_energy_eV_per_atom": -0.126, "structure_is_from": "the Materials Project"}, {"formula": "C", "share_of_atoms": 0.125}, {"formula": "Fe3Ga4", "space_group": "C2/m", "share_of_atoms": 0.097, "formation_energy_eV_per_atom": -0.113, "structure_is_from": "the Materials Project"}], "energy_above_that_mixture_meV_per_atom": 117}, "notes_on_the_results": {"notes": ["Through its 3 C, Cr shares edges with 3 Cr, and corners with 9 Cr (Cr–C–Cr 94 to 180°). Through its 3 C, Fe shares edges with 3 Fe, and corners with 9 Fe (Fe–C–Fe 97 to 180°). That count leaves out Ga.", "The formation energy is relative to antiferromagnetic bcc Cr, ferromagnetic bcc Fe, α-Ga and graphite.", "Against the structure on which the magnetic orders were first compared, the lowest one's relaxation strains the crystal by up to 1.2% and shifts atoms by up to 0.05 Å.", "It has no gap, as the valence and conduction bands overlap, by at least 0.48 eV."]}, "run_times": {"relaxation_and_ground_state": ["The learned potential PET-OMat, first guess at the structure, which DFT may not use (8 atoms): 7 s on 4 vCPUs (AMD EPYC).", "r²SCAN single point, 14 runs (8 atoms): from 9 s (128 k-points, spin-polarised) to 25 s (784 k-points, spin-polarised, light settings) on 4 vCPUs (AMD EPYC), summing to 3.7 min.", "r²SCAN single point, 16 runs (spin-polarised): from 5 s (16 atoms, 392 k-points, light settings) to 24 s (16 atoms, 384 k-points, light settings) on 16 vCPUs (AMD EPYC), summing to 3.8 min.", "r²SCAN relaxation, 4 runs (spin-polarised): from 11 s (8 atoms, 441 k-points, 6 steps) to 28 s (8 atoms, 441 k-points, 11 steps) on 16 vCPUs (AMD EPYC), summing to 75 s.", "r²SCAN single point with band energies, 3 runs (16 atoms, 578 k-points, spin-polarised): from 19 s (bands at 42 k-points) to 38 s (bands at 563 k-points) on 16 vCPUs (AMD EPYC), summing to 87 s.", "Together these used 2.0 vCPU-hours."]}}